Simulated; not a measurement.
{"formula": "AlTaO4", "space_group": "C2/m", "property": "point defect", "of": {"defect": "Si on Al's site"}, "method": {"name": "HSE06 supercell at one k-point, with the atoms held where r²SCAN left them after a search in PBEsol, and corrected for its size", "program": "VASP 6.6.1, with our DFT code for the band gap and the permittivities, and pydefect 0.10.1 for the correction", "known_error": "Twenty donors' levels were 0.13 eV from measured ones on average, but the eight deeper than 0.1 eV were 0.3 off and the worst 1.2."}, "notes": ["Charges from +1 to −1 were calculated, in a supercell of 96 atoms whose images lie 9.9 Å apart. There, at one mean-value k-point, away from Γ, VASP relaxed eight defect structures with PBEsol, and then, with r²SCAN, the best at each charge that the defect held. A relaxation stops, often at its first step in the second functional, once it is predicted to gain under 4 meV more in the first or 8 meV in the second, and that gain is counted. One that runs out of steps may have up to 50 meV left. The size correction (after Kumagai and Oba) uses a static permittivity of 9.0 to 13.3 by axis.", "Only the nearest neighbours are listed, so longer bonds may be left out.", "In such a compound of Ta, HSE06's gap may be too wide as well as too narrow, and the levels' depths err with it.", "The remaining notes are on the crystal's structure and ground state.", "A real form can lie above another if it is made at high pressure or temperature. DFT can also misrank two forms, as r²SCAN puts rutile above anatase, and hcp Co above bcc.", "In a wide-gap oxide of Ti, V, Nb, Ta, Mo or W, the gap in r²SCAN is typically 0 to 15% below the measured edge of absorption, by our tests."], "caution": "Some of these results are doubtful; see the notes after them.", "values": {"host_band_gap_eV": 5.74, "stable_charges": [1, 0], "further_charges_may_be_stable": true, "transition_levels": [{"charges": "+1/0", "above_valence_band_eV": null, "below_conduction_band_eV": null}]}, "structure": {"cell": {"a": 12.131, "b": 3.779, "c": 6.457, "beta": 107.69}, "sites": [["Al", "4i", 0.2009, 0, 0.3208], ["Ta", "4i", 0.1057, 0, 0.7334], ["O", "4i", 0.0576, 0, 0.3646], ["O", "4i", 0.1413, 0, 0.026], ["O", "4i", 0.2623, 0, 0.642], ["O", "4i", 0.3585, 0, 0.2974]], "relaxed_in": "r²SCAN", "starting_structure": "a measured one from the Crystallography Open Database"}, "ground_state": {"method": "r²SCAN", "program": "our DFT code", "energy_above_hull_meV_per_atom": 7, "magnetic_order": "none"}, "notes_on_the_results": {"notes": ["VASP then ran HSE06 on two of the defect's structures and on the perfect cell, with the atoms held. Those are the states that were stable in r²SCAN or might become so, and the hybrid hasn't tested any other charge. The valence-band top is the perfect cell's highest level, moved by r²SCAN's step from its k-point to the true top, and the gap of 5.7 eV is HSE06's by our DFT code. These values leave out spin–orbit coupling, which hardly changes the ground state's gap.", "As the Fermi level rises through the gap, the defect's charge goes from +1 to 0. (+1/0) isn't settled: at a charge of 0, the study in r²SCAN, with self-interaction taken out, traps its electron, and the hybrid binds it less than that study does, and by under 0.6 eV if at all, on a structure from that study. It isn't known whether the defect can turn negative.", "Counting from the valence-band top, the study from r²SCAN's energies, in the same gap, has (+1/0) at 4.97 eV. That study's energy at a charge of 0 isn't plain r²SCAN's, whose self-interaction tends to spread a carrier. The trapped electron's energy is taken from its orbital, as calculated in the same structure without that carrier.", "At a charge of +1, it has 6 O at 1.73 to 1.88 Å, where Al had 6 O at 1.82 to 1.98 Å.", "With self-interaction taken out, the study in r²SCAN traps an electron 0.77 eV from the conduction-band bottom, at a charge of 0. Methods can differ by half an eV or more on such a carrier, even on one structure.", "At a charge of −1 the extra electrons spread widely from each of the search's usual starting structures that settled in PBEsol, whose conduction band lies too low. So four distorted starting structures were relaxed again at a k-point where that band lies 0.15 eV higher. None gave a settled structure with those electrons localised in the gap. A DX centre isn't ruled out.", "These further numbers aren't settled. A state at a charge of 0 isn't counted, since a carrier is bound less than in r²SCAN with its self-interaction taken out. If it is counted, then by HSE06's own states, at +1 and 0, (+1/0) lies 0.30 eV below the conduction-band bottom.", "No starting structure put a second electron into the first one's distortion, so a state with two may lie lower than any here, which would deepen its level or add one.", "The remaining notes are on the crystal's structure and ground state.", "The crystal lies 7 meV per atom above another structure of this formula, a measured one (COD 9004254) in space group Pbcn."]}, "run_times": {"this_property": ["Our DFT code, r²SCAN single point (12 atoms, 72 k-points): 5 s on 4 vCPUs (Intel Xeon Platinum 8375C).", "Our DFT code, HSE06 single point with band energies (12 atoms, 36 k-points, bands at 7 k-points): 35 s on 16 vCPUs (AMD EPYC).", "Our DFT code, r²SCAN single point with band energies (12 atoms, 128 k-points, bands at 4 k-points): 8 s on 4 vCPUs (AMD EPYC).", "Our DFT code, r²SCAN DFPT Γ-point phonons, permittivity and Born charges with their ground state (12 atoms, 72 k-points, further k-points of its own for the field's response): 15 s on 16 vCPUs (AMD EPYC).", "pydefect, finite-size charge corrections, 14 runs: 2 to 5 s each on 4 vCPUs (AMD EPYC), summing to 46 s.", "Its runs, timed or not, include those on the perfect crystal, and the semilocal search for the defect's structures."]}}